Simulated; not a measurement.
{"formula": "CeRu2Ge2", "space_group": "I4/mmm", "property": "phonon-limited electrical resistivity", "method": {"name": "An attempt at harmonic phonons and their coupling to the electrons by linear response in r²SCAN, without spin–orbit coupling, and then at the Boltzmann equation, whose result our own script scales to the converged plasma energy", "program": "dft", "known_error": "In our tests it gave 0.35 to 1.6 times the measured resistivities of 37 compounds, and typically 0.85 times, but no crystal in those tests has f electrons among its bands."}, "notes": ["The remaining notes are on the crystal's structure and ground state.", "r²SCAN leaves the 4f electron of trivalent Ce at the Fermi level, which can make an insulator a metal. A partly filled 4f shell has several states in r²SCAN, and a calculation can end in one that is up to 0.1 eV per atom above the lowest.", "r²SCAN can give a metal moments that are too large, or that the real one lacks, and can choose the wrong order."], "caution": "Some of these results are doubtful; see the notes after them.", "values": {"resistivity_300K_microohm_cm": null}, "structure": {"cell": {"a": 4.283, "c": 9.952}, "sites": [["Ce", "2a", 0, 0, 0], ["Ru", "4d", 0, 0.5, 0.25], ["Ge", "4e", 0, 0, 0.3662]], "relaxed_in": "r²SCAN", "starting_structure": "a calculated one from the Materials Project"}, "ground_state": {"method": "r²SCAN", "program": "dft", "energy_above_hull_meV_per_atom": 0, "magnetic_order": "ferromagnetic"}, "notes_on_the_results": {"notes": ["No value is given. The ground state has moments, which a run in PBEsol didn't keep, and this calculation is of the crystal without them.", "The run's numbers follow all the same. They may be far off.", "The DFT code relaxed the crystal again in r²SCAN, where its volume is 1.5% smaller. Linear response gave its harmonic phonons and their coupling to the electrons, on a mesh that stands for a supercell 12 Å wide. The electrons' smearing of 0.4 eV, with which the phonons were calculated, can hide a weak charge-density wave. For the sums over the Fermi surface, the phonons and their coupling were interpolated onto a much denser mesh.", "By the Boltzmann equation, phonons give a perfect crystal 46.9 μΩ cm at 300 K, as the inverse of its mean conductivity. It is 67.6 in the plane of a and b, and 29.1 along c.", "Carriers, in r²SCAN: a plasma energy of 2.18 eV, 1.15 states per eV per atom at the Fermi level, and a root mean square speed of 0.17 × 10⁶ m/s. The plasma energy is a root mean square over directions. It is 1.94 in the plane of a and b, and 2.59 along c.", "Scattering: λ = 0.20, and λ_tr = 0.22 with each collision counted by how much it turns the current. Half of λ_tr comes from phonons under 11.5 meV. The lifetime, by Drude's formula, is 22.0 fs.", "In μΩ cm, the resistivity is 1207 λ_tr over the square of the plasma energy in eV, times 0.97 for how fully 300 K excites the phonons, and times 0.86 for the rest: the current favours the states that scatter least, and the bands change within kT of the Fermi level. With only the temperature and the phonons' excitation changed, as in Ziman's formula, it rises by 0.355% per K at 300 K, and falls to 8.56 μΩ cm at 77 K, where that formula errs high. Half of the resistivity at 77 K comes from phonons under 10.4 meV.", "The mean free path, weighted by the current, is 4.69 nm. A square wire 8 nm wide along c, the best of three directions at right angles, would have 43.1 μΩ cm, if its walls scatter every electron diffusely. Wires in other directions may differ: in our two tests on cubic metals, they gave up to 7% more in NiAl, and about twice as much in ReO₃.", "By Drude's formula, the resistivity is scaled from the plasma energy on the Fermi surface's mesh to the converged one. The mean free path isn't scaled, and its change with the mesh isn't given. With an eighth of the points on the mesh for the Fermi surface, the resistivity comes out 3% lower, and changes by up to 3% along single directions, and the wire's differs by 1%. The density of states on the mesh for the Fermi surface is 4% below the converged one, so λ is probably about as much too low. The figure that is given for the states at the Fermi level is the converged one, and not the mesh's. The phonons' own mesh wasn't refined. At q = (0.5, 0, 0.5) in the reciprocal axes of the cell that is given, where a distortion would double the primitive cell, the phonons are merely interpolated, so an instability there could be missed.", "Spin fluctuations are left out, and if they are strong here they would add to the resistivity. r²SCAN treats the f electrons of Ce as ordinary band electrons, which is wrong where they are nearly localised. Their repulsion, which is left out, makes them heavier and scatters the carriers, so the real resistivity may be several times higher. Spin–orbit coupling is left out, which may matter with Ce."]}, "run_times": {"this_property": ["r²SCAN single point, 2 runs (5 atoms): 5 s (128 k-points) and 10 s (972 k-points) on 4 vCPUs (Intel Xeon).", "r²SCAN relaxation (5 atoms, 400 k-points, 5 steps): 11 s on 4 vCPUs (Intel Xeon).", "r²SCAN DFPT electron–phonon coupling with its ground state, Boltzmann resistivity and Eliashberg equations (5 atoms, 432 k-points, 16-point q-mesh, 8,192-point fine k- and q-mesh): 77 min on 16 vCPUs (Intel Xeon).", "Together these used 20 vCPU-hours."]}}